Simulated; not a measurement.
{"formula": "Sr2IrAl2", "space_group": "R-3m", "property": "plasma frequency and Fermi velocity", "method": {"name": "r²SCAN", "program": "The DFT code and BoltzTraP2 26.3.1", "known_error": "In our tests on 28 metals, its plasma frequencies missed the measured ones by 13% in the median and were mostly too high, most of all in the magnets Fe and FeSn, at 1.7 and 2.6 times the measured."}, "notes": ["BoltzTraP2 interpolated the bands from 438 irreducible k-points. The sums over the Fermi surface are at 300 K, without spin–orbit coupling. The plasma frequency is Drude's, unscreened. All electrons are taken to have one mean free path λ, which isn't calculated. Correlations that make electrons heavier are left out.", "These are the figures of the magnetic order that is given, and can change much with that order."], "caution": "The crystal's structure or ground state is in some doubt; see the notes after the results.", "values": {"plasma_frequency_eV": 3.78, "rms_fermi_velocity_1e5_m_per_s": 5.11, "resistivity_times_mean_free_path_1e-16_ohm_m2": 20.3, "lowest_plasma_frequency_eV": 2.22, "highest_plasma_frequency_eV": 4.36, "resistivity_times_mean_free_path_along_best_axis_1e-16_ohm_m2": 16.3, "resistivity_times_mean_free_path_along_worst_axis_1e-16_ohm_m2": 40.3, "spin_polarisation_of_current_percent": -6}, "structure": {"cell": {"a": 4.279, "c": 28.895}, "sites": [["Sr", "6c", 0, 0, 0.4284], ["Ir", "3a", 0, 0, 0], ["Al", "6c", 0, 0, 0.3147]], "relaxed_in": "r²SCAN", "starting_structure": "a calculated one from the Alexandria database"}, "ground_state": {"method": "r²SCAN", "program": "dft", "energy_above_hull_meV_per_atom": 58, "magnetic_order": "ferromagnetic", "kind_of_order_is_decided_in_this_method": false}, "notes_on_the_results": {"notes": ["The plasma frequency is 4.36 eV in the ab plane and 2.22 along c, with a root mean square of 3.78.", "The resistivity times λ is 16.3 × 10⁻¹⁶ Ω m² in the ab plane and 40.3 along c, with a harmonic mean of 20.3.", "The mean plasma frequency is 2.60 eV for the majority spin and 2.75 eV for the minority spin, which add in squares. In these sums the two spins have 0.42 and 0.22 states per eV and atom, with root-mean-square velocities of 4.34 and 6.34 × 10⁵ m/s. With one relaxation time, the current's spin polarisation is 6%, in favour of the minority spin.", "The remaining notes are on the crystal's structure and ground state.", "The magnetic order is undecided, since no order with opposed spins was tried. DFT often gives a metal weak moments that the real one lacks, so this one's may not be real."]}, "run_times": {"this_property": ["r²SCAN single point with band energies, 5 runs (5 atoms, 722 k-points, spin-polarised): from 14 s (bands at 144 k-points) to 28 s (bands at 438 k-points) on 16 vCPUs (AMD EPYC), summing to 97 s.", "BoltzTraP2, band interpolation and Boltzmann transport, 3 runs (5 atoms, 7 bands): from 10 s (144 irreducible k-points) to 12 s (66 irreducible k-points) on 4 vCPUs (AMD EPYC), summing to 33 s.", "Together these used 28 vCPU-minutes."]}}